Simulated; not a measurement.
{"formula": "SiSe2", "space_group": "Ibam", "property": "an insulator's quasiparticle gap, as photoemission measures it", "method": {"name": "G₀W₀, starting from the crystal as relaxed in r²SCAN+rVV10", "program": "dft", "settings": {"start": "PBE"}, "as_run": ["G₀W₀ from PBE, by the DFT code, on the structure that r²SCAN+rVV10 relaxed in the DFT code, with the screening's full dependence on frequency and without spin–orbit coupling or phonons."], "by_quantity": ["band gap, least direct gap: G₀W₀ from PBE"], "in_general": "One step of many-body perturbation theory corrects a starting functional's band edges for screened exchange and correlation. Excitons, phonons and spin–orbit coupling, which usually lower absorption edges, are left out. Started from r²SCAN it averaged 0.1 eV above 24 simple solids' measured gaps, and started from HSE06 0.3, scattering by 0.2. From r²SCAN, shallow filled d levels left gaps too narrow, by 1.4 eV in CuCl and 0.5 in ZnO, probably partly because our basis is incomplete. The DFT code calculates the quasiparticle levels. Our own scripts extrapolate them in plane waves and k-points, interpolate the corrections onto the crystal's denser bands, and for heavy atoms may estimate spin–orbit coupling from its effect in r²SCAN.", "caveats": ["One step of GW depends on its start. From PBE it usually leaves gaps too narrow, most with shallow filled d levels, or where it more than doubles PBE's gap."]}, "notes": ["G₀W₀ from PBE, by the DFT code, on the structure that r²SCAN+rVV10 relaxed in the DFT code, with the screening's full dependence on frequency and without spin–orbit coupling or phonons."], "caution": "Some of these results are doubtful; see the notes after them.", "structure": {"cell": {"a": 5.999, "b": 9.57, "c": 5.849}, "sites": [["Si", "4a", 0, 0, 0.25], ["Se", "8j", 0.2146, 0.1244, 0]], "relaxed_in": "r²SCAN+rVV10", "starting_structure": "a measured one from the Crystallography Open Database"}, "values": {"band_gap_by_G₀W₀_from_PBE_in_eV": 3.3, "least_direct_gap_by_G₀W₀_from_PBE_in_eV": 3.53, "excess_of_the_least_direct_gap_over_the_band_gap_by_G₀W₀_from_PBE_in_eV": 0.23}, "notes_on_the_results": {"notes": ["Band gap by G₀W₀: 3.30 eV, indirect, from a point near k = (0.6, 0, 0) to the zone-boundary point k = (0, 1, 0). The least direct gap is 3.53 eV, at the zone-boundary point k = (0, 1, 0). Here k is in the reciprocal axes of the conventional cell.", "In PBE, G₀W₀'s two edge states lie 1.69 eV apart. With bare exact exchange in place of PBE's exchange and correlation they would lie 8.4 eV apart, so screening takes back 5.1 eV. The quasiparticles' weights Z are 0.76 at the top and 0.79 at the bottom.", "Convergence: 36 k-points, with the screening and the empty bands cut off at 100 eV, give an unconverged 3.10 eV. Extrapolating the mesh, from 16 and 36 points, changes that by +0.04 eV. Extrapolating the basis, by runs with harder PAW files and cutoffs of up to 260 eV on a coarser mesh, and by a remainder that is fitted to higher cutoffs in small cells, changes it by +0.16 eV. An edge lies between the mesh's points, where the correction is interpolated. The numerical error is about ±0.07 eV, mostly from the basis.", "Spin–orbit coupling changes r²SCAN's gap by under 0.02 eV."], "on_the_method": {"caveats": ["An edge lies between the mesh's points, where the correction is interpolated. The numerical error is about ±0.07 eV, mostly from the basis."], "uncertainty_of_the_calculation": {"band gap": "0.07 eV"}}}, "run_times": {"this_calculation": ["G₀W₀@PBE quasiparticle energies with their ground state, 6 runs (6 atoms): from 21 s (4 k-points, 417 bands, 100 eV screening cutoff) to 7.3 min (4 k-points, 1,634 bands, 260 eV screening cutoff) on 4 vCPUs, summing to 13 min.", "r²SCAN+rVV10 single point with band energies (6 atoms, 72 k-points, bands at 12 k-points): 4 s on 4 vCPUs (Intel Xeon).", "r²SCAN single point, 2 runs (6 atoms): 4 s (72 k-points) and 8 s (245 k-points) on 4 vCPUs (Intel Xeon 6975P-C).", "r²SCAN single point with band energies, 3 runs (6 atoms, 72 k-points): from 5 s (bands at 1 k-point) to 15 s (bands at 78 k-points) on 4 vCPUs, summing to 26 s.", "r²SCAN+SOC single point with band energies (6 atoms, 72 k-points, with a search for the band edges over many further k-points): 8 s on 16 vCPUs (Intel Xeon).", "Together these used 57 vCPU-minutes."]}}